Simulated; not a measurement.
{"formula": "NbRhGe", "space_group": "F-43m", "property": "large polarons", "method": {"name": "r²SCAN, by Fröhlich's model and Feynman's solution of it, from the band masses, the Born charges and the vibrations at Γ", "program": "dft", "known_error": "In our tests on six simple semiconductors and halides, the electrons' coupling lay within 20% of the value that follows from measurements in five (listed by Devreese, arXiv:cond-mat/0004497) and was half of it in CuCl (whose measured phonon we took from memory), and holes, edges of d or f bands and compounds of Pb, Bi or Po weren't tested."}, "notes": ["Masses are in electron masses, at the polar phonons' energy from each band edge, and α is the Fröhlich coupling. The model leaves out short-range forces, which can trap a carrier whatever its α.", "The remaining notes are on the crystal's structure and ground state.", "In an intermetallic compound, boride, carbide or silicide of a transition metal, the gap in r²SCAN can be too wide as well as too narrow."], "caution": "Some of these results are doubtful; see the notes after them.", "structure": {"cell": {"a": 5.94}, "sites": [["Nb", "4a", 0, 0, 0], ["Rh", "4c", 0.25, 0.25, 0.25], ["Ge", "4b", 0.5, 0.5, 0.5]], "relaxed_in": "r²SCAN", "starting_structure": "a guess, made by putting other elements into a known structure and scaling its cell"}, "values": {"electron_frohlich_coupling": 0.145, "electron_polaron_binding_meV": 5.2, "electron_polaron_mass_m_e": 0.24, "hole_frohlich_coupling": 0.197, "hole_polaron_binding_meV": 7.1, "hole_polaron_mass_m_e": 0.45, "mean_longitudinal_polar_phonon_meV": 36}, "ground_state": {"method": "r²SCAN", "program": "dft", "energy_above_hull_meV_per_atom": 7, "magnetic_order": "none"}, "notes_on_the_results": {"notes": ["ε∞ is 20.44 and ε₀ is 29.2, and 1/ε∞ − 1/ε₀, as a mean over directions, is 0.0147. The longitudinal polar modes that screen most lie at about 36 meV.", "Electrons, at X: the conductivity mass is 0.23, and α uses ⟨√m⟩² = 0.26. Summed over the polar modes, α is 0.14, and with a mean phonon of 36 meV the length √(ħ/2mω) is 20.4 Å. The polaron is bound by 5.2 meV, and its mass is 0.24. With the band's anisotropy, the coupling is taken to add to the polaron's mass as α = 0.16 would in a round band. By direction and band, the masses run from about 0.17 to 0.73 or more, so one mass stands for them only roughly.", "Holes, at W: the conductivity mass is 0.44, and α uses ⟨√m⟩² = 0.48. Summed over the polar modes, α is 0.20, and with a mean phonon of 36 meV the length √(ħ/2mω) is 15.0 Å. The polaron is bound by 7.1 meV, and its mass is 0.45. With the band's anisotropy, the coupling is taken to add to the polaron's mass as α = 0.22 would in a round band. By direction and band, the masses run from about 0.33 to 1.2 or more, so one mass stands for them only roughly. Another valley at L, 0.12 eV further from the gap, is left out.", "With so narrow a calculated gap, ε∞ and a light band's mass can be far off, and the polarons' values with them.", "The remaining notes are on the crystal's structure and ground state.", "The crystal lies 7 meV per atom above another structure of this formula, one from the Materials Project in space group Pnma."]}, "run_times": {"this_property": ["r²SCAN DFPT Γ-point phonons, permittivity and Born charges with their ground state (3 atoms, 432 k-points, 1,024-point k-mesh for the density and further k-points of its own for the field's response): 32 s on 4 vCPUs (Intel Xeon).", "r²SCAN single point with band energies, 5 runs (3 atoms, 6×6×6 k-mesh): from 4 s to 6 s (both of those: bands at 3 k-points) on 4 vCPUs (Intel Xeon), summing to 27 s.", "Together these used 3.9 vCPU-minutes."]}}